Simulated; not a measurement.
{"formula": "Ba2PbPuS5", "space_group": "Cmc2_1", "property": "orbital make-up of the electronic states", "method": {"name": "r²SCAN+rVV10, with Löwdin's projections of the states", "program": "our DFT code", "known_error": "In our tests on 61 crystals, our DFT code and VASP agreed within 0.05 eV on a centre and 1 point on a share nine times in ten, but another choice of orbitals often changes a share by 10 to 60% of itself, and typically moves a centre by 0.1 eV, or by 0.3 for an early metal's d and 0.7 for a metal's p."}, "notes": ["Our DFT code projects the states on free atoms' orbitals, made orthogonal by Löwdin's method, and our own script averages over energy, so counts and shares are approximate.", "A shell's centre is the mean energy of the middle 80% of its filled states, over all its element's atoms, and its marks are the means around their 10% and 90% points. Its count includes its share of the bonds, so a formally empty shell has one too.", "Energies are from the Fermi level, and states are counted down to −12 eV, or −17 for Ba 5p, Pb 6s, Pb 6p, Pu 6d and S 3p. A shell may have gaps between its marks, so its centre is a mean and needn't be a level. Weight in a distant band can pull a mark far out, and the centre too.", "In reality the 5f states of Pu are much changed by spin–orbit coupling and by correlation, which are left out, so their figures are only a rough guide.", "Densities of states are of both spins, and are converged to about 5%, except beside narrow peaks and in dips. Those at the Fermi level are averaged over about 0.1 eV, so beside a steep edge they take in its tail.", "The rest of the states lies in shells that aren't named, such as most elements' outer s, or in no orbital, as between the atoms. Most metals' empty p shells aren't projected on, so their neighbours' counts and shares take in part of that weight.", "The empty d shell of Ba is projected on for the shares, and not for the counts.", "The d shells of Ba and Pu are wide enough to take in part of the neighbours' states, so their weight in the filled states and at the Fermi level can be too high.", "These states are calculated without spin–orbit coupling, which would split Ba 5p and Pb 6p.", "The remaining notes are on the crystal's structure and ground state.", "A partly filled 5f shell has several states in r²SCAN, and a calculation can end in one that is up to 0.1 eV per atom above the lowest, with another gap and another ranking of the magnetic orders.", "r²SCAN puts the filled 5f levels of plutonium too high and the empty ones too low, which can close a gap.", "r²SCAN+rVV10 can give a metal moments that are too large, or that the real one lacks, and can choose the wrong order."], "caution": "The crystal's structure or ground state is in some doubt; see the notes after the results.", "values": {"filled_shells": {"Ba 5p": {"electrons_per_atom": 6.0, "centre_eV": -12.88, "lower_mark_eV": -13.5, "upper_mark_eV": -11.7}, "Pb 6s": {"electrons_per_atom": 1.9, "centre_eV": -7.15, "lower_mark_eV": -10.9, "upper_mark_eV": -0.7}, "Pb 6p": {"electrons_per_atom": 1.7, "centre_eV": null, "lower_mark_eV": null, "upper_mark_eV": -2.1}, "Pu 6d": {"electrons_per_atom": 2.3, "centre_eV": null, "lower_mark_eV": null, "upper_mark_eV": -2.0}, "Pu 5f": {"electrons_per_atom": 5.1, "centre_eV": -1.59, "lower_mark_eV": -2.7, "upper_mark_eV": -0.6}, "S 3p": {"electrons_per_atom": 4.9, "centre_eV": -2.51, "lower_mark_eV": -4.0, "upper_mark_eV": -1.3}}, "states_at_the_fermi_level_per_eV_per_atom": 0.19, "mean_states_per_eV_per_atom_in_ranges_from_the_fermi_level": {"−1.5 to 0 eV": 0.43, "−0.3 to 0 eV": 0.29, "0 to 0.3 eV": 0.48, "0 to 1.5 eV": 0.22}, "shares_at_the_fermi_level_percent": {"Pu 5f": 66, "S 3p": 24, "Pb 6s": 5, "Ba 5d": 2, "Pb 6p": 1, "Pu 6d": 1, "the rest": 2}, "states_at_the_fermi_level_per_eV_per_atom_of_its_element": {"Ba 5d": 0.015, "Pb 6s": 0.078, "Pb 6p": 0.022, "Pu 6d": 0.015, "Pu 5f": 1.14, "S 3p": 0.084}}, "structure": {"cell": {"a": 4.263, "b": 17.851, "c": 13.177}, "sites": [["Ba", "4a", 0, 0.1056, 0], ["Ba", "4a", 0, 0.1379, 0.3837], ["Pb", "4a", 0, 0.4726, 0.227], ["Pu", "4a", 0, 0.2123, 0.6703], ["S", "4a", 0, 0.0692, 0.611], ["S", "4a", 0, 0.2779, 0.0363], ["S", "4a", 0, 0.3142, 0.3041], ["S", "4a", 0, 0.3624, 0.6883], ["S", "4a", 0, 0.4901, 0.9261]], "relaxed_in": "r²SCAN+rVV10", "starting_structure": "a calculated one from the Alexandria database"}, "ground_state": {"method": "r²SCAN+rVV10", "program": "our DFT code", "energy_above_hull_meV_per_atom": 69, "magnetic_order": "antiferromagnetic"}, "notes_on_the_results": {"notes": ["Part of Pb 6p lies far down, among the s bands, which pull its lower mark down to −12.6 eV, and can pull its centre too, which comes out at −4.62 eV, so neither is given as a value.", "Part of Pu 6d lies far down, among the s bands, which pull its lower mark down to −12.8 eV, and can pull its centre too, which comes out at −5.17 eV, so neither is given as a value.", "Within 1.5 eV of the Fermi level the density of states, per eV and atom and averaged over about 0.1 eV, is highest (1.17) at the lower end of that range. Unaveraged, it is under 0.002, as in a gap or a very light band, from about +0.93 to +1.42 eV.", "The remaining notes are on the crystal's structure and ground state.", "The crystal's relaxation moved far from the starting structure.", "The ground state's moments on plutonium are the spins alone, without the orbital moments that spin–orbit coupling brings. The real moments on plutonium, and their order, may be quite different, or they may vanish.", "The ground state's bands, in r²SCAN+rVV10, touch or overlap only slightly, and that functional can close a real gap.", "Spin–orbit coupling takes the ground state's density of states at the Fermi level from 0.19 to 0.27 per eV per atom."]}, "run_times": {"this_property": ["Our DFT code, r²SCAN+rVV10 single point with density of states, 2 runs (36 atoms, 72 k-points, 320-point k-mesh for the density of states, spin-polarised): 11 to 16 min each on 16 vCPUs (Intel Xeon).", "Of these, the runs added for the analysis of the shells (methods run: r²SCAN+rVV10) used 2.9 vCPU-hours.", "Of these, the runs added for the analysis of the Fermi level (methods run: r²SCAN+rVV10) used 4.2 vCPU-hours.", "A calculation may also rest on runs that weren't added for it."]}}